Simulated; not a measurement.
{"property": "capture of carriers at a defect's level", "host": "α-quartz SiO₂", "formula": "SiO2", "space_group": "P3_221", "defect": "Hf on a site of Si next to an interstitial H", "symbol": "Hf_Si–H_i", "level": "(+1/0)", "series": ["Capture at the levels of Hf_Si–H_i in α-quartz SiO₂", "Capture at the (+1/0) level of Hf_Si in α-quartz SiO₂, alone and with a neighbouring defect", "Capture at the (+1/0) level of H_i in α-quartz SiO₂, alone and with a neighbouring defect"], "method": "Every value is calculated by DFT, and not measured, in our plane-wave PAW DFT code. Each is under its method's name: the screened hybrid HSE06; DD-r²SCAN, which is r²SCAN with a share of 1/ε∞ = 0.417 of unscreened exact exchange; the middle-range hybrid HISS; or plain r²SCAN, whose gap is too narrow. The cell has 144 sites, on r²SCAN's lattice, with one mean-value k-point and smooth cutoffs centred on 510 eV (HSE06 and HISS) and 540 eV (DD-r²SCAN and r²SCAN). Each charge's start came from a search of many sites, shapes and spins in r²SCAN and HSE06, on an earlier build. HSE06 relaxed those starts. To find two states that a downhill path joins, one charge's structure is then given the other charge and relaxed. Each method relaxed both states at those spins, and followed each along the line through the minima, with closed shells kept unpolarised. Lower electronic states were searched for at both minima's structures, and not at the other points. The points take a looser SCF tolerance than the default, which moved a test's energy by under 0.2 meV. Where the carrier leaves its orbital on the defect, the difference of the two curves is extended as a straight line. Levels have Kumagai and Oba's correction (Phys. Rev. B 89, 195205), and count from that method's own band edges. The ions beyond the cell are added, as a second vibration that a point charge displaces, to the relaxation energies, Huang–Rhys factors, light, barriers and cross-sections. Cross-sections follow Alkauskas, Yan and Van de Walle (Phys. Rev. B 90, 075202), on each method's anharmonic curves. All take HSE06's electron–phonon coupling with the bands within 26 meV of the edge, uncorrected for the cell's charge, and a point charge's Sommerfeld factor at HSE06's harmonic mean mass. That analysis is by our own code. There is no spin–orbit coupling, dispersion term, vibrational entropy or narrowing of the gap by vibrations.", "lab_check": {"result": "This kind missed most of the marks that were set before it was compared with measurements. Only its levels passed. The figures are HSE06's, mostly for Si, Ge and GaN, and no gate oxide or silicon nitride was checked.", "levels": "Passed in HSE06 and DD-r²SCAN, and missed in the other two. 55 of 57 were found, and missed by 0.13 eV on average (10% of the gap), and by up to 0.67. DD-r²SCAN's missed by 0.13, HISS's by 0.18 and r²SCAN's by 0.28. Differences within a host missed by 0.14 eV, which is 90% of their mean size, though those over 0.2 eV had the right sign in 93% of pairs. The only three in oxides (Ga₂O₃ and ZnO) were all about 0.4 eV too shallow (34 to 71% of their depth). HSE06's gaps of GaN and AlN are 8% too narrow, and the other hybrids' 5 to 16% too wide. Oxides' gaps may be further off.", "relaxation_energies": "Missed. 20 were too large by 0.17 eV on average (53% of the measured mean), as an offset and not a factor, and the other hybrids' were larger still. In GaN about 0.07 eV of that comes from how the measured ones are defined. Changes within a host were good to 28%, and those over 0.1 eV had the right sign in 96% of pairs. Ten phonon energies were 37% too low, largely as they leave out the ions beyond the cell.", "light": "Missed. All 16 energies were too low, by 0.45 eV on average (17%; DD-r²SCAN's missed by 12% and HISS's by 11%) and by up to 1.3 in ZnO, though changes over 0.2 eV within a host all had the right sign. Ten widths in GaN were within 11% on average, but their order was unreliable.", "cross_sections": "Missed badly. 30 of 44 got a value. The 16 that release under three times their relaxation energy were off by a median factor of 10, and by up to 10⁵. The other 14 were off by a median factor of about 6,000, and by up to 10¹⁰ or more, nearly all too low, as were all 7 at attractive centres.", "barriers": "Missed. The cross-sections' own had a value for only 11, which missed by 0.02 eV on average, or as much as their size. Of the 16 classical barriers on the curves, 8 were under 0.1 eV, and the rest were 0.12 to 2.3 eV. So a high barrier or a small cross-section here doesn't show that the real capture is slow."}, "known_error": "A random sample, of 69 levels of 25 defects, was repeated in HSE06 in a cell about twice as large, at one k-point. In gaps over 2 eV the levels moved by 0.3% of the gap on average, the relaxation energies by 1.5% of their mean and the barriers by 5% of theirs. In narrower gaps those were 1.3%, 7% and 27%, the last mostly in a few cases. Cross-sections typically moved under twofold, but at worst by over 10⁵ (in Ge). By the later, fuller set of those repeats, about one in nine distances between the minima, and one in seven Huang–Rhys factors, moved by 10% or more. Searching 26 crossings in all coordinates changed their barriers by about 20% of their mean, and lowered 5 by over 0.1 eV. In a small cell, VASP's HSE06 repeated 172 sums of the two relaxation energies to 0.3% of their mean in the wider gaps, and to 0.5% in the narrower. In one more it ended in another electronic state, and was 55% higher. A barrier that rests on an extended curve is rough. Searching 61 defects again, with three times the random moves, found a lower state at 7 of their 183 stable charges (4%).", "definitions": "Q is the mass-weighted distance along the straight line from the higher charge's minimum (x = 0) to the lower's (x = 1). A charge's relaxation energy is its energy at the other's structure above its own minimum. Its phonon energy is from the cell's curvature along Q about that minimum, and its Huang–Rhys factor counts the phonons in its relaxation. A barrier on the curves is the least classical energy at which the two states meet, with the carrier at its band's edge. Tunnelling or a crossing off the line can make a real activation energy far lower, and a repulsive centre's field adds to it. Marcus's is (released − λ)²/4λ, for the mean relaxation energy λ, where the two are within twofold. A capture is inverted if it releases more than the final charge's relaxation energy. Light's energies are vertical ones, between the level and that band's edge. They're given where they lie in the gap and both charges keep the carrier on the defect, and don't show that it glows. A width is at half height, for a Gaussian. It takes one vibration along the line for all those in the cell, and so is narrower than they would give wherever soft and stiff ones both take part. A cross-section is for direct capture by many phonons alone, into one final structure, and is the coefficient over √(3kT/m), with the density-of-states mass. It leaves out capture through excited or hydrogen-like states, other vibrations, Auger capture and light, so a real one can be far larger. The carrier is taken to be in its band, though many oxides trap holes by themselves. A host's atom between the sites, with an empty site beside it, has sometimes just swung aside by about 1 Å, with its bonds whole. A small v is a vacancy.", "notes_with_values_in_HSE06_unless_they_name_another_method": ["Some of these results are doubtful; see the notes after them."], "band_gap_eV": {"HSE06": 7.82, "DD-r²SCAN": 10.58, "HISS": 8.97, "r²SCAN": 6.61}, "level_above_valence_band_eV": {"HSE06": 5.72, "DD-r²SCAN": 7.42, "HISS": 6.49, "r²SCAN": 4.78}, "distance_between_the_minima_u½Å": {"HSE06": 4.64, "DD-r²SCAN": 4.73, "HISS": 4.74, "r²SCAN": 4.59}, "longest_move_of_an_atom_Å": {"HSE06": 0.33, "DD-r²SCAN": 0.38, "HISS": 0.34, "r²SCAN": 0.34}, "part_of_each_relaxation_energy_from_ions_beyond_the_cell_eV": 0.33, "states": [{"charge": 1, "net_spin_μB": 0, "structure_in_HSE06": "One Hf lies on a 4-fold site of Si, with 4 O at 1.89 to 2.09 Å. One H lies between the sites, with 1 O at 0.99 Å. Those two atoms are 2.67 Å apart.", "relaxation_energy_eV": {"HSE06": 2.01, "DD-r²SCAN": 1.89, "HISS": 1.98, "r²SCAN": 2.0}, "phonon_energy_meV": {"HSE06": 25, "DD-r²SCAN": 24, "HISS": 25, "r²SCAN": 26}, "Huang_Rhys_factor": {"HSE06": 69.0, "DD-r²SCAN": 67.0, "HISS": 69.0, "r²SCAN": 68.0}}, {"charge": 0, "net_spin_μB": 1, "structure_in_HSE06": "One H lies between the sites, with 1 O at 0.98 Å. Those two atoms are 2.86 Å apart.", "relaxation_energy_eV": {"HSE06": 1.58, "DD-r²SCAN": 1.69, "HISS": 1.66, "r²SCAN": 1.49}, "phonon_energy_meV": {"HSE06": 26, "DD-r²SCAN": 25, "HISS": 25, "r²SCAN": 26}, "Huang_Rhys_factor": {"HSE06": 51.0, "DD-r²SCAN": 56.0, "HISS": 55.0, "r²SCAN": 47.0}}], "electron_capture": {"reaction": "Hf_Si–H_i(+1) + e⁻ → Hf_Si–H_i(0)", "centre": "attractive", "energy_released_eV": {"HSE06": 2.1, "DD-r²SCAN": 3.16, "HISS": 2.49, "r²SCAN": 1.83}, "barrier_rests_on_an_extended_curve_in": "HSE06, DD-r²SCAN, HISS and r²SCAN", "barrier_on_the_curves_eV": {"HSE06": 0.08, "r²SCAN": 0.04}, "Marcus's_barrier_eV": {"HSE06": 0.01, "DD-r²SCAN": 0.26, "HISS": 0.06, "r²SCAN": 0.0}, "emitted_light_eV": {"HSE06": 0.53, "DD-r²SCAN": 1.46, "HISS": 0.83, "r²SCAN": 0.34}, "its_width_at_0_K_eV": {"DD-r²SCAN": 0.59, "HISS": 0.58}, "absorbed_light_that_frees_the_carrier_eV": {"HSE06": 4.11, "DD-r²SCAN": 5.05, "HISS": 4.47, "r²SCAN": 3.83}, "doubts_on_the_cross_section": "With the coupling at Hf_Si–H_i(+1) instead, HSE06 gives 4.2e-14 cm². A value over 8.7e-14 cm² passes what s-wave scattering allows at 300 K, so it only shows that the capture is very fast.", "direct_multiphonon_cross_section_at_300_K_cm²": {"HSE06": 8.5e-13, "DD-r²SCAN": 5.5e-16, "HISS": 1.5e-13, "r²SCAN": 2e-12}, "its_range_among_the_hybrids_in_decades": 3.2, "in_HSE06": {"coupling_eV_per_u½Å": 0.073, "coupling_taken_at": "Hf_Si–H_i(0)", "Sommerfeld_factor_at_300_K": 25.0, "coefficient_at_300_K_cm³_per_s": 1.4e-05, "cross_section_cm²": {"150 K": 1.3e-12, "450 K": 7.3e-13}, "its_activation_energy_near_300_K_eV": -0.01}}, "hole_capture": {"reaction": "Hf_Si–H_i(0) + h⁺ → Hf_Si–H_i(+1)", "centre": "neutral", "energy_released_eV": {"HSE06": 5.72, "DD-r²SCAN": 7.42, "HISS": 6.49, "r²SCAN": 4.78}, "barrier_on_the_curves_eV": {"DD-r²SCAN": "over 2.5", "HISS": "over 2.5"}, "Marcus's_barrier_eV": {"HSE06": 2.15, "DD-r²SCAN": "over 2.5", "HISS": "over 2.5", "r²SCAN": 1.32}, "emitted_light_eV": {"HSE06": 3.71, "DD-r²SCAN": 5.53, "HISS": 4.5, "r²SCAN": 2.78}, "its_width_at_0_K_eV": {"HSE06": 0.69, "DD-r²SCAN": 0.66, "HISS": 0.68, "r²SCAN": 0.69}, "absorbed_light_that_frees_the_carrier_eV": {"HSE06": 7.29, "DD-r²SCAN": 9.12, "HISS": 8.14, "r²SCAN": 6.27}, "direct_multiphonon_cross_section_at_300_K_cm²": {"HSE06": "under 1e-24", "DD-r²SCAN": "under 1e-24", "HISS": "under 1e-24", "r²SCAN": 1.2e-24}, "in_HSE06": {"coupling_eV_per_u½Å": 0.0073, "coupling_taken_at": "Hf_Si–H_i(+1)", "Sommerfeld_factor_at_300_K": 1.0}}, "agreement_between_methods": {"the_level_lies": {"in the gap's upper half": "HSE06, DD-r²SCAN, HISS and r²SCAN"}, "the_lower_barrier_on_the_curves_is": {"the electron's": "HSE06, DD-r²SCAN, HISS and r²SCAN"}, "the_electron's_capture_is": {"inverted": "HSE06, DD-r²SCAN, HISS and r²SCAN"}, "the_hole's_capture_is": {"inverted": "HSE06, DD-r²SCAN, HISS and r²SCAN"}, "range_of_λ_among_the_hybrids_as_percent_of_its_mean": 2}, "atoms_in_HSE06": {"orbital_that_takes_the_carrier": "By Löwdin's projections at x = 0.5 and one k-point, which can make like atoms differ, it has 63% on Hf1 (mostly d) and 10% on Si1 (mostly p), and 1% on the half of the atoms that is furthest from the defect.", "bonds_and_near_distances_that_change_most_Å_from_+1_to_0": ["Hf1–Si1 3.39 → 2.97", "O2–Hf1 1.888 → 1.956", "O1–Hf1 2.092 → 2.145", "Si1–O6 1.578 → 1.629", "Si1–O8 1.583 → 1.623", "O4–Hf1 1.892 → 1.927", "O7–Si1 1.594 → 1.625"], "columns": "atom | place at x = 0, in Å from the defect's middle | move to x = 1, in Å | moments at x = 0 and 1, in μB | Bader charges likewise", "nearest_atoms": ["Hf1 | -1.21 0.04 -0.57 | 0.00 -0.17 0.12 | 0.00 0.46 | 2.73 2.39", "H1 | 1.21 -0.04 0.57 | 0.23 0.18 0.03 | 0.00 0.02 | 0.68 0.65", "O1 | 0.36 -0.54 0.68 | 0.21 0.25 0.05 | 0.00 0.08 | -1.45 -1.55", "O2 | -0.12 0.72 -1.96 | 0.08 -0.10 0.13 | 0.00 0.02 | -1.47 -1.52", "O3 | -2.24 1.38 0.27 | 0.01 -0.13 0.13 | 0.00 0.01 | -1.48 -1.51", "O4 | -2.27 -1.38 -1.22 | -0.18 0.14 -0.19 | 0.00 0.01 | -1.47 -1.52", "O5 | 2.81 1.00 0.24 | 0.12 0.08 -0.02 | 0.00 0.01 | -1.67 -1.67", "Si1 | 0.61 -2.09 1.34 | -0.14 0.18 -0.12 | 0.00 0.20 | 3.34 3.17", "O6 | 2.06 -1.92 1.94 | -0.08 -0.06 -0.10 | 0.00 0.00 | -1.68 -1.68", "O7 | 0.53 -3.08 0.10 | -0.02 0.07 -0.07 | 0.00 0.05 | -1.67 -1.70", "O8 | -0.55 -2.35 2.39 | 0.05 0.04 0.06 | 0.00 0.05 | -1.67 -1.69"]}, "curves_in_HSE06": {"columns": "x | Q in u½Å | the cell's energy in eV above its own minimum, of Hf_Si–H_i(+1) | of Hf_Si–H_i(0). Brackets mark a point that the curve leaves out, as one charge's electrons are changing their state there or before it, and a dash one that wasn't obtained.", "points": ["-1.22 | -5.67 | 2.609 | –", "-0.91 | -4.21 | 1.409 | –", "-0.60 | -2.78 | 0.606 | (2.231)", "-0.29 | -1.35 | 0.142 | (1.785)", "0.00 | 0.00 | 0.000 | 1.243", "0.25 | 1.16 | 0.103 | 0.770", "0.50 | 2.32 | 0.412 | 0.372", "0.75 | 3.48 | 0.932 | 0.100", "1.00 | 4.64 | 1.673 | 0.000", "1.30 | 6.04 | 2.878 | 0.169", "1.56 | 7.24 | 4.202 | 0.622", "1.82 | 8.45 | 5.816 | 1.420", "2.09 | 9.68 | 7.728 | 2.618"]}, "host_crystal": {"primitive_cell_Å": ["4.9192 0.0000 0.0000", "-2.4596 4.2602 0.0000", "0.0000 0.0000 5.4160"], "supercell_matrix": [[-2, 1, 0], [-2, -3, 0], [2, 1, 2]], "nearest_image_Å": 13, "means_over_directions_in_r²SCAN": {"optical_permittivity": 2.4, "static_permittivity": 4.5, "mean_longitudinal_optical_phonon_meV": 124}, "masses_of_one_band_and_valley_in_HSE06": {"electron": {"density_of_states": 0.49, "harmonic_mean": 0.49}, "hole": {"density_of_states": 4.2, "harmonic_mean": 3.0}}}, "notes_on_the_results": {"notes_with_values_in_HSE06_unless_they_name_another_method": ["Hf_Si–H_i(0) is never the lowest charge (a negative U), by at least 0.83 eV: +1 and -1 are equal at 4.88 eV from the valence band's edge.", "A level that involves a strongly relaxed state can depend on the cell. "]}, "run_times": ["HSE06 relaxation and search for lower electronic states in our DFT code, 3 runs (145 atoms): 24 to 34 s each on one H200.", "HSE06 in our DFT code: both charges' relaxations, the points of both curves, and the searches for lower electronic states (145 atoms): 130 s on one H200.", "HSE06 relaxation of the perfect supercell, and band edges in the primitive cell, in our DFT code (144 atoms): 15 s on one H200.", "HSE06 electron–phonon couplings with the band edges in our DFT code (145 atoms): 108 s on one H200.", "DD-r²SCAN in our DFT code: both charges' relaxations, the points of both curves, and the searches for lower electronic states (145 atoms): 305 s on one H200.", "DD-r²SCAN relaxation of the perfect supercell, and band edges in the primitive cell, in our DFT code (144 atoms): 14 s on one H200.", "HISS in our DFT code: both charges' relaxations, the points of both curves, and the searches for lower electronic states (145 atoms): 254 s on one H200.", "HISS relaxation of the perfect supercell, and band edges in the primitive cell, in our DFT code (144 atoms): 24 s on one H200.", "r²SCAN in our DFT code: both charges' relaxations, the points of both curves, and the searches for lower electronic states (145 atoms): 452 s on 32 vCPUs (Intel Xeon).", "r²SCAN relaxation of the perfect supercell, and band edges in the primitive cell, in our DFT code (144 atoms): 10 s on 32 vCPUs (AMD EPYC)."]}